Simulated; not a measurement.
{"formula": "La2MgAl3", "space_group": "P6_3/mmc", "property": "relaxed structure and formation energy", "method": {"name": "r²SCAN", "program": "dft", "known_error": "On alloys and other crystals with few anions or none in our tests, it missed measured formation enthalpies by 0.05 eV per atom and volumes by 1.5% on average. Its competing phases and elements may have used any of our builds. Put on one zero, their energies agreed within 0.13 meV per atom in nine of ten, but about one magnetic run in fifty ended in another state."}, "notes": ["A learned potential took the relaxation's first steps, and DFT finished it. No distortion of lower symmetry was looked for, except any that an order of spins or orbitals brings, so the crystal may be unstable against one.", "The hull is built from a list of measured and predicted phases of these elements, in the same method. Most of those were relaxed by a learned potential and then loosely by DFT, which in a few left the potential's cell as it was.", "The states at the Fermi level are averaged over about 0.1 eV.", "The formation energy is relative to double hcp La, hcp Mg and fcc Al."], "structure": {"cell": {"a": 5.935, "c": 9.286}, "sites": [["La", "4f", "1/3", "2/3", 0.0789], ["Mg", "2a", 0, 0, 0], ["Al", "6h", 0.8246, 0.6492, 0.25]], "relaxed_in": "r²SCAN", "before_relaxation": {"source": "a calculated one from the Alexandria database", "space_group": "P6_3/mmc", "cell": {"a": 5.936, "c": 9.296}, "sites": [["La", "4f", "1/3", "2/3", 0.0777], ["Mg", "2a", 0, 0, 0], ["Al", "6h", 0.8243, 0.6486, 0.25]]}}, "values": {"formation_energy_eV_per_atom": -0.449, "energy_above_hull_meV_per_atom": 0, "cohesive_energy_eV_per_atom": 3.84, "band_gap_eV": 0.0, "states_at_fermi_level_per_eV_per_atom": 0.47, "unenhanced_sommerfeld_coefficient_mJ_per_K2_per_mol_of_atoms": 1.1, "density_g_per_cm3": 4.49, "volume_Å3_per_atom": 23.61, "magnetic_order": "none", "dimensions_of_bonding": 3, "is_polar": false, "nearest_neighbours_Å": {"Al–Al": 2.81, "Mg–Al": 2.94, "La–La": 3.18}, "neighbours": {"La": "4 La (1 at 3.18 and 3 at 3.73 Å), 9 Al (6 at 3.37 and 3 at 3.46 Å) and 3 Mg at 3.50 Å", "Mg": "6 Al at 2.94 Å and 6 La at 3.50 Å [icosahedron]", "Al": "4 Al (2 at 2.81 and 2 at 3.12 Å), 2 Mg at 2.94 Å and 6 La (4 at 3.37 and 2 at 3.46 Å) [icosahedron]"}, "lowest_mixture_of_other_formulas": [{"formula": "LaAl2", "space_group": "Fd-3m", "share_of_atoms": 0.667, "formation_energy_eV_per_atom": -0.541, "structure_is_from": "the Materials Project"}, {"formula": "LaMg3", "space_group": "Fm-3m", "share_of_atoms": 0.222, "formation_energy_eV_per_atom": -0.152, "structure_is_from": "the Materials Project"}, {"formula": "LaAl", "space_group": "Cmcm", "share_of_atoms": 0.111, "formation_energy_eV_per_atom": -0.466, "structure_is_from": "the Materials Project"}], "energy_above_that_mixture_meV_per_atom": -2}, "notes_on_the_results": {"notes": ["Another structure of this formula, one from the Materials Project in space group R-3m, lies 2 meV per atom above the crystal, which counts as a tie, and has nearly the same volume.", "No lower state came from starting with parallel or opposed spins."]}, "run_times": {"relaxation_and_ground_state": ["The learned potential PET-MAD, first guess at the structure, which DFT may not use (12 atoms): 12 s on 4 vCPUs (AMD EPYC).", "r²SCAN single point, 9 runs (12 atoms): from 9 s (144 k-points, light settings) to 27 s (144 k-points, spin-polarised, light settings) on 4 vCPUs (AMD EPYC), summing to 2.7 min.", "r²SCAN single point, 2 runs (24 atoms, 72 k-points, spin-polarised, light settings): 13 to 14 s each on 16 vCPUs (AMD EPYC).", "r²SCAN relaxation (12 atoms, 196 k-points, 6 steps): 6 s on 16 vCPUs (Intel Xeon).", "r²SCAN single point with band energies (12 atoms, 245 k-points, bands at 88 k-points): 9 s on 16 vCPUs (AMD EPYC).", "Together these used 23 vCPU-minutes."]}}